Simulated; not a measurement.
{"formula": "BaSm2Ti4O12", "space_group": "Pm", "property": "relaxed structure and ground state", "method": {"name": "BLYP", "program": "Our DFT code and perhaps", "in_general": "The crystal is relaxed with density functional theory in our DFT code, a plane-wave PAW code, using BLYP, a GGA functional, with spin. DFT starts from a learned potential's guess (PET-MAD or PET-OMat) where that lies near the starting structure, and from the starting structure too where the guess goes far. A few collinear magnetic orders are tried wherever a moment survives, and the relaxation keeps the starting symmetry unless such an order lowers it. All this is at 0 K, for perfectly ordered crystals, without zero-point energy, spin–orbit coupling, a Hubbard U or long-range dispersion forces.", "caveats": ["Sm's empty 4f level may really lie below the conduction band, and narrow the gap.", "Holding 4f in the core can leave false steps in formation energy against La and Lu, which keep it in the valence. We haven't measured them in BLYP. A frozen 4f shell overstates the lanthanides' contraction. In our r²SCAN tests against measured cells, insulators' volumes were typically 2% too large with Pr or Nd and 1 to 2% too small with Dy to Tm, against 0.5% too large with Y, La or Lu.", "The real crystal is orthorhombic, with some Ba and some vacancies on the Sm sites at random. This is an ordered model of it.", "Our PAW files hold the 4f electrons of Sm in the core, as those of a trivalent ion, so its 4f moments and levels are left out unless a method treats that shell by name."]}, "notes": ["Sm is calculated as trivalent, with its 4f electrons held in the core, so their moment and levels are left out. Its PAW file is pslibrary's, regenerated by Quantum ESPRESSO 7.5's atomic code with an added f projector that was set by agreement with VASP.", "Holding 4f in the core can leave false steps in formation energy against La and Lu, which keep it in the valence. We haven't measured them in BLYP. A frozen 4f shell overstates the lanthanides' contraction. In our r²SCAN tests against measured cells, insulators' volumes were typically 2% too large with Pr or Nd and 1 to 2% too small with Dy to Tm, against 0.5% too large with Y, La or Lu. Sm's empty 4f level may really lie below the conduction band, and narrow the gap."], "caution": "Some of these results are doubtful; see the notes after them.", "values": {"volume_Å3_per_atom": 13.13, "density_g_per_cm3": 5.47, "formation_energy_eV_per_atom": -3.33, "band_gap_eV": 2.3, "least_direct_gap_eV": 2.3, "magnetic_order_without_4f_moments": "none"}, "structure": {"cell": {"a": 12.431, "b": 7.712, "c": 23.425, "beta": 91.12}, "sites": [["Ba", "1a", -0.0085, 0, 0.0004], ["Ba", "1a", 0.0918, 0, 0.2716], ["Ba", "1a", 0.3135, 0, 0.6337], ["Ba", "1a", 0.6028, 0, 0.1488], ["Ba", "1a", 0.8165, 0, 0.7612], ["Ba", "1b", 0.1011, 0.5, 0.2617], ["Ba", "1b", 0.3235, 0.5, 0.6228], ["Ba", "1b", 0.5915, 0.5, 0.1328], ["Ba", "1b", 0.8168, 0.5, 0.75], ["Sm", "1a", 0.1244, 0, 0.8156], ["Sm", "1a", 0.2095, 0, 0.4548], ["Sm", "1a", 0.2744, 0, 0.0762], ["Sm", "1a", 0.3846, 0, 0.8943], ["Sm", "1a", 0.5274, 0, 0.4012], ["Sm", "1a", 0.6199, 0, 0.5708], ["Sm", "1a", 0.6759, 0, 0.9613], ["Sm", "1a", 0.7784, 0, 0.3168], ["Sm", "1a", 0.9075, 0, 0.5028], ["Sm", "1b", 0.0276, 0.5, 0.9981], ["Sm", "1b", 0.133, 0.5, 0.8209], ["Sm", "1b", 0.2107, 0.5, 0.4371], ["Sm", "1b", 0.2789, 0.5, 0.0809], ["Sm", "1b", 0.4326, 0.5, 0.8903], ["Sm", "1b", 0.6245, 0.5, 0.5797], ["Sm", "1b", 0.7273, 0.5, 0.9421], ["Sm", "1b", 0.7846, 0.5, 0.3265], ["Sm", "1b", 0.9015, 0.5, 0.4903], ["Ti", "2c", -0.0025, 0.2478, 0.3876], ["Ti", "2c", 0.061, 0.2514, 0.7018], ["Ti", "2c", 0.0668, 0.2516, 0.1218], ["Ti", "2c", 0.1145, 0.2575, 0.5507], ["Ti", "2c", 0.2118, 0.2541, 0.9462], ["Ti", "2c", 0.307, 0.2468, 0.3439], ["Ti", "2c", 0.3373, 0.2483, 0.7766], ["Ti", "2c", 0.3451, 0.2461, 0.1934], ["Ti", "2c", 0.4192, 0.2593, 0.501], ["Ti", "2c", 0.4909, 0.252, 0.0112], ["Ti", "2c", 0.5621, 0.2429, 0.6902], ["Ti", "2c", 0.5706, 0.2555, 0.2837], ["Ti", "2c", 0.618, 0.2503, 0.843], ["Ti", "2c", 0.7032, 0.2586, 0.4488], ["Ti", "2c", 0.7945, 0.2495, 0.0554], ["Ti", "2c", 0.8333, 0.2542, 0.6131], ["Ti", "2c", 0.8429, 0.257, 0.2086], ["Ti", "2c", 0.92, 0.2527, 0.883], ["O", "1a", 0.0297, 0, 0.4077], ["O", "1a", 0.0444, 0, 0.7266], ["O", "1a", 0.0876, 0, 0.101], ["O", "1a", 0.0828, 0, 0.5365], ["O", "1a", 0.229, 0, 0.9687], ["O", "1a", 0.2644, 0, 0.3476], ["O", "1a", 0.3112, 0, 0.7778], ["O", "1a", 0.3714, 0, 0.1739], ["O", "1a", 0.4253, 0, 0.4904], ["O", "1a", 0.49, 0, 0.9814], ["O", "1a", 0.5258, 0, 0.6687], ["O", "1a", 0.6002, 0, 0.2769], ["O", "1a", 0.6277, 0, 0.8587], ["O", "1a", 0.6829, 0, 0.4707], ["O", "1a", 0.8026, 0, 0.0646], ["O", "1a", 0.812, 0, 0.5899], ["O", "1a", 0.8445, 0, 0.2201], ["O", "1a", 0.9131, 0, 0.8777], ["O", "1b", 0.0378, 0.5, 0.7155], ["O", "1b", 0.0979, 0.5, 0.1186], ["O", "1b", 0.1374, 0.5, 0.5606], ["O", "1b", 0.1944, 0.5, 0.9233], ["O", "1b", 0.3029, 0.5, 0.3454], ["O", "1b", 0.3209, 0.5, 0.8041], ["O", "1b", 0.3588, 0.5, 0.1715], ["O", "1b", 0.3695, 0.5, 0.502], ["O", "1b", 0.5029, 0.5, 0.0142], ["O", "1b", 0.5562, 0.5, 0.6741], ["O", "1b", 0.591, 0.5, 0.3006], ["O", "1b", 0.5933, 0.5, 0.8345], ["O", "1b", 0.7328, 0.5, 0.4293], ["O", "1b", 0.7659, 0.5, 0.0432], ["O", "1b", 0.8029, 0.5, 0.6231], ["O", "1b", 0.8795, 0.5, 0.2327], ["O", "1b", 0.9064, 0.5, 0.9136], ["O", "1b", 0.9543, 0.5, 0.3909], ["O", "2c", 0.0052, 0.2358, 0.1905], ["O", "2c", 0.0449, 0.2482, 0.9321], ["O", "2c", 0.0764, 0.3005, 0.4713], ["O", "2c", 0.1362, 0.2302, 0.6385], ["O", "2c", 0.1323, 0.2901, 0.3563], ["O", "2c", 0.1736, 0.3037, 0.0246], ["O", "2c", 0.1787, 0.2662, 0.7576], ["O", "2c", 0.227, 0.2377, 0.1384], ["O", "2c", 0.2309, 0.1928, 0.8673], ["O", "2c", 0.2584, 0.2034, 0.5386], ["O", "2c", 0.2677, 0.2475, 0.2567], ["O", "2c", 0.3142, 0.2402, 0.4259], ["O", "2c", 0.3672, 0.2799, 0.9533], ["O", "2c", 0.4, 0.2686, 0.7079], ["O", "2c", 0.4093, 0.2312, 0.0738], ["O", "2c", 0.4501, 0.2265, 0.8325], ["O", "2c", 0.4525, 0.207, 0.3321], ["O", "2c", 0.4815, 0.2625, 0.5739], ["O", "2c", 0.5053, 0.2675, 0.212], ["O", "2c", 0.5439, 0.2768, 0.4605], ["O", "2c", 0.5887, 0.2873, 0.924], ["O", "2c", 0.6388, 0.2258, 0.7557], ["O", "2c", 0.6306, 0.2081, 0.0445], ["O", "2c", 0.6705, 0.198, 0.3698], ["O", "2c", 0.6738, 0.2266, 0.6369], ["O", "2c", 0.7301, 0.2706, 0.2618], ["O", "2c", 0.7329, 0.3024, 0.5296], ["O", "2c", 0.7685, 0.2863, 0.8529], ["O", "2c", 0.7654, 0.276, 0.1435], ["O", "2c", 0.81, 0.2216, 0.9748], ["O", "2c", 0.8607, 0.2202, 0.4399], ["O", "2c", 0.9001, 0.2308, 0.6841], ["O", "2c", 0.9219, 0.2134, 0.3207], ["O", "2c", 0.9459, 0.2767, 0.5629], ["O", "2c", 0.9516, 0.2861, 0.0669], ["O", "2c", 0.9857, 0.2853, 0.8161]], "relaxed_in": "BLYP", "starting_structure": "a guess, made by putting Sm into the structure of BaNd2Ti4O12 from the Crystallography Open Database", "before_relaxation": {"space_group": "Pm", "cell": {"a": 12.166, "b": 7.673, "c": 22.281, "beta": 90}, "sites": [["Ba", "1a", 0, 0, 0], ["Ba", "1a", 0.108, 0, 0.2588], ["Ba", "1a", 0.291, 0, 0.6445], ["Ba", "1a", 0.615, 0, 0.1445], ["Ba", "1a", 0.798, 0, 0.7588], ["Ba", "1b", 0.115, 0.5, 0.2521], ["Ba", "1b", 0.298, 0.5, 0.6378], ["Ba", "1b", 0.608, 0.5, 0.1378], ["Ba", "1b", 0.791, 0.5, 0.7521], ["Sm", "1a", 0.11, 0, 0.8262], ["Sm", "1a", 0.201, 0, 0.4522], ["Sm", "1a", 0.297, 0, 0.0684], ["Sm", "1a", 0.402, 0, 0.901], ["Sm", "1a", 0.504, 0, 0.401], ["Sm", "1a", 0.609, 0, 0.5684], ["Sm", "1a", 0.705, 0, 0.9522], ["Sm", "1a", 0.796, 0, 0.3262], ["Sm", "1a", 0.906, 0, 0.5], ["Sm", "1b", 0.004, 0.5, 0.9956], ["Sm", "1b", 0.109, 0.5, 0.8282], ["Sm", "1b", 0.205, 0.5, 0.4444], ["Sm", "1b", 0.296, 0.5, 0.0704], ["Sm", "1b", 0.406, 0.5, 0.8966], ["Sm", "1b", 0.61, 0.5, 0.5704], ["Sm", "1b", 0.701, 0.5, 0.9444], ["Sm", "1b", 0.797, 0.5, 0.3282], ["Sm", "1b", 0.902, 0.5, 0.4956], ["Ti", "2c", 0.004, 0.265, 0.3826], ["Ti", "2c", 0.0379, 0.252, 0.7091], ["Ti", "2c", 0.088, 0.263, 0.1119], ["Ti", "2c", 0.103, 0.259, 0.5574], ["Ti", "2c", 0.203, 0.25, 0.9483], ["Ti", "2c", 0.303, 0.241, 0.3392], ["Ti", "2c", 0.318, 0.237, 0.7847], ["Ti", "2c", 0.3681, 0.248, 0.1875], ["Ti", "2c", 0.402, 0.235, 0.514], ["Ti", "2c", 0.504, 0.235, 0.014], ["Ti", "2c", 0.5379, 0.248, 0.6875], ["Ti", "2c", 0.588, 0.237, 0.2847], ["Ti", "2c", 0.603, 0.241, 0.8392], ["Ti", "2c", 0.703, 0.25, 0.4483], ["Ti", "2c", 0.803, 0.259, 0.0574], ["Ti", "2c", 0.818, 0.263, 0.6119], ["Ti", "2c", 0.8681, 0.252, 0.2091], ["Ti", "2c", 0.902, 0.265, 0.8826], ["O", "1a", 0.03, 0, 0.3713], ["O", "1a", 0.047, 0, 0.7303], ["O", "1a", 0.079, 0, 0.1013], ["O", "1a", 0.104, 0, 0.5483], ["O", "1a", 0.225, 0, 0.9703], ["O", "1a", 0.272, 0, 0.3413], ["O", "1a", 0.287, 0, 0.7773], ["O", "1a", 0.402, 0, 0.1603], ["O", "1a", 0.421, 0, 0.4913], ["O", "1a", 0.485, 0, 0.9913], ["O", "1a", 0.504, 0, 0.6603], ["O", "1a", 0.619, 0, 0.2773], ["O", "1a", 0.634, 0, 0.8413], ["O", "1a", 0.681, 0, 0.4703], ["O", "1a", 0.802, 0, 0.0483], ["O", "1a", 0.827, 0, 0.6013], ["O", "1a", 0.859, 0, 0.2303], ["O", "1a", 0.876, 0, 0.8713], ["O", "1b", 0.004, 0.5, 0.7363], ["O", "1b", 0.119, 0.5, 0.1193], ["O", "1b", 0.134, 0.5, 0.5553], ["O", "1b", 0.181, 0.5, 0.9263], ["O", "1b", 0.302, 0.5, 0.3483], ["O", "1b", 0.327, 0.5, 0.7953], ["O", "1b", 0.359, 0.5, 0.1663], ["O", "1b", 0.376, 0.5, 0.5253], ["O", "1b", 0.53, 0.5, 0.0253], ["O", "1b", 0.547, 0.5, 0.6663], ["O", "1b", 0.579, 0.5, 0.2953], ["O", "1b", 0.604, 0.5, 0.8483], ["O", "1b", 0.725, 0.5, 0.4263], ["O", "1b", 0.772, 0.5, 0.0553], ["O", "1b", 0.787, 0.5, 0.6193], ["O", "1b", 0.902, 0.5, 0.2363], ["O", "1b", 0.921, 0.5, 0.9053], ["O", "1b", 0.985, 0.5, 0.4053], ["O", "2c", 0.032, 0.237, 0.1903], ["O", "2c", 0.055, 0.214, 0.9223], ["O", "2c", 0.072, 0.252, 0.4703], ["O", "2c", 0.119, 0.214, 0.6493], ["O", "2c", 0.145, 0.28, 0.3553], ["O", "2c", 0.146, 0.32, 0.0213], ["O", "2c", 0.163, 0.287, 0.7653], ["O", "2c", 0.243, 0.213, 0.1313], ["O", "2c", 0.26, 0.18, 0.8753], ["O", "2c", 0.261, 0.22, 0.5413], ["O", "2c", 0.287, 0.286, 0.2473], ["O", "2c", 0.334, 0.248, 0.4263], ["O", "2c", 0.351, 0.286, 0.9743], ["O", "2c", 0.374, 0.263, 0.7063], ["O", "2c", 0.439, 0.249, 0.0873], ["O", "2c", 0.452, 0.244, 0.8263], ["O", "2c", 0.454, 0.244, 0.3263], ["O", "2c", 0.467, 0.249, 0.5873], ["O", "2c", 0.532, 0.263, 0.2063], ["O", "2c", 0.555, 0.286, 0.4743], ["O", "2c", 0.572, 0.248, 0.9263], ["O", "2c", 0.619, 0.286, 0.7473], ["O", "2c", 0.645, 0.22, 0.0413], ["O", "2c", 0.646, 0.18, 0.3753], ["O", "2c", 0.663, 0.213, 0.6313], ["O", "2c", 0.743, 0.287, 0.2653], ["O", "2c", 0.76, 0.32, 0.5213], ["O", "2c", 0.761, 0.28, 0.8553], ["O", "2c", 0.787, 0.214, 0.1493], ["O", "2c", 0.834, 0.252, 0.9703], ["O", "2c", 0.851, 0.214, 0.4223], ["O", "2c", 0.874, 0.237, 0.6903], ["O", "2c", 0.939, 0.251, 0.3093], ["O", "2c", 0.952, 0.256, 0.5703], ["O", "2c", 0.954, 0.256, 0.0703], ["O", "2c", 0.967, 0.251, 0.8093]]}}, "notes_on_the_results": {"notes": ["Relaxed BaSm₂Ti₄O₁₂: space group Pm, 171 atoms in the primitive cell, 13.13 Å³ per atom, 5.47 g/cm³", "Neighbours: Ba1 has 10 O at 2.59 to 3.06 Å [2 more O at 3.30 Å]. Ba2 and Ba7 have 11 O at 2.71 to 3.29 Å. Ba3 has 10 O (7 at 2.75 to 2.90 and 3 at 3.25 to 3.38 Å) [2 more O at 3.63 to 3.66 Å]. Ba4 has 12 O at 2.83 to 3.45 Å [2 more O at 3.70 Å]. Ba5, Ba6 and Ba8 have 11 O at 2.75 to 3.45 Å [more O from 3.56 Å]. Ba9 has 11 O (10 at 2.80 to 3.07 and 1 at 3.44 Å) [1 more O at 3.66 Å]. Sm1, Sm10 and Sm11 have 9 O at 2.29 to 3.03 Å [more O from 3.44 Å]. Sm2 and Sm18 have 10 O at 2.37 to 2.88 Å [2 more O at 3.33 to 3.37 Å]. Sm3 has 9 O (7 at 2.40 to 2.57 and 2 at 2.91 Å) [1 more O at 3.51 Å]. Sm4 has 10 O at 2.40 to 3.15 Å and 2 Ti at 3.17 Å [2 more O at 3.43 Å]. Sm5 and Sm15 have 8 O at 2.36 to 2.56 Å [more O from 3.07 Å]. Sm6 and Sm17 have 10 O at 2.42 to 3.04 Å [2 more O at 3.47 to 3.54 Å]. Sm7 has 9 O at 2.37 to 2.86 Å. Sm8 has 8 O at 2.39 to 2.52 Å. Sm9 and Sm16 have 8 O at 2.30 to 2.88 Å [more O from 2.99 Å]. Sm12 and Sm13 have 9 O (8 at 2.33 to 2.66 and 1 at 3.05 to 3.22 Å) [more O from 3.34 Å]. Sm14 has 10 O (8 at 2.40 to 2.65 and 2 at 3.01 to 3.08 Å) [2 more O at 3.48 Å]. Ti1, Ti4 to Ti6 and Ti13 to Ti15 have 6 O at 1.83 to 2.22 Å [TiO₆ octahedron, uneven bonds, angles 80 to 101°]. Ti2, Ti8, Ti11 and Ti17 have 5 O at 1.77 to 2.08 Å [TiO₅ square pyramid]. Ti3, Ti7 and Ti18 have 6 O (5 at 1.80 to 2.06 and 1 at 2.56 to 2.69 Å). Ti9 and Ti16 have 6 O at 1.84 to 2.33 Å [TiO₆ octahedron, uneven bonds, angles 75 to 104°]. Ti10 and Ti12 have 6 O (5 at 1.81 to 2.06 and 1 at 2.39 to 2.41 Å) [TiO₆ octahedron, uneven bonds, angles 75 to 103°]. O1 and O5 have 2 Ti at 2.01 to 2.04 Å (145 to 148° apart), 2 Sm at 2.47 to 2.72 Å and 1 Ba at 3.06 to 3.29 Å. O2, O12, O25, O26, O28 and O32 to O34 have 2 Ti at 1.95 to 2.04 Å (138 to 158° apart), 1 Sm at 2.29 to 2.51 Å and 1 Ba at 2.83 to 3.11 Å. O3, O6, O11, O38 and O71 have 2 Ti at 1.91 to 2.10 Å (141 to 152° apart), 1 Sm at 2.40 to 2.62 Å and 1 Ba at 2.59 to 2.76 Å. O4, O10, O16, O24, O31, O35, O36, O43, O44, O49, O52, O61, O62 and O67 have 2 Ti at 1.89 to 2.13 Å and 2 Sm at 2.30 to 2.57 Å. O7, O13 and O20 have 2 Ti at 1.94 to 1.97 Å (157 to 161° apart), 2 Sm (1 at 2.43 to 2.50 and 1 at 2.86 to 3.15 Å) and 1 Ba at 3.31 to 3.38 Å. O8 and O19 have 2 Ti at 1.97 to 1.98 Å (147 to 154° apart), 1 Sm at 2.57 to 2.72 Å and 1 Ba at 2.88 to 2.95 Å. O9 has 2 Ti at 2.02 Å (165° apart) and 3 Sm (1 at 2.46, 1 at 2.79 and 1 at 3.04 Å). O14 and O22 have 2 Ti at 1.98 to 2.08 Å (146 to 148° apart) and 3 Sm (2 at 2.49 to 2.74 and 1 at 2.88 to 3.08 Å). O15 has 2 Ti at 1.94 Å (166° apart), 2 Ba at 2.81 and 3.20 Å and 1 Sm at 2.86 Å. O17 and O59 have 2 Ti at 1.92 to 2.07 Å (154 to 164° apart), 1 Sm at 2.42 to 2.60 Å and 2 Ba at 2.95 to 3.41 Å. O18 and O64 have 2 Ti at 1.90 to 2.01 Å (159 to 171° apart), 2 Ba at 2.96 to 3.15 Å and 1 Sm at 2.72 to 3.03 Å. O21 has 2 Ti at 1.90 Å (158° apart), 1 Ba at 2.71 Å and 1 Sm at 3.05 Å. O23 and O30 have 2 Ti at 1.95 to 1.96 Å (159 to 176° apart), 1 Sm at 2.41 to 2.45 Å and 1 Ba at 3.15 to 3.44 Å. O27 has 2 Ti at 1.92 Å (170° apart), 1 Ba at 2.97 Å and 3 Sm (1 at 3.01, 1 at 3.22 and 1 at 3.29 Å). O29, O53 and O56 have 2 Ti at 1.84 to 2.01 Å (145 to 155° apart) and 1 Sm at 2.45 to 2.55 Å. O37, O40, O47, O50, O58 and O65 have 2 Ti (1 at 1.77 to 1.81 and 1 at 2.07 to 2.11 Å) (127 to 140° apart) and 2 Ba at 2.77 to 3.15 Å. O39 and O57 have 2 Ti (1 at 1.94 to 1.96 and 1 at 2.21 to 2.41 Å) and 3 Sm at 2.41 to 2.88 Å. O41 and O46 have 2 Ti (1 at 1.86 to 1.87 and 1 at 2.22 to 2.24 Å) (152 to 156° apart), 1 Sm at 2.58 to 2.66 Å and 2 Ba at 2.76 to 3.12 Å. O42 and O45 have 2 Ti (1 at 1.93 to 1.94 and 1 at 2.56 to 2.69 Å) and 3 Sm (2 at 2.32 to 2.49 and 1 at 2.87 to 2.91 Å). O48 and O70 have 2 Ti (1 at 1.85 to 1.92 and 1 at 2.13 to 2.17 Å) and 2 Sm at 2.37 to 2.60 Å. O51 has 1 Ti at 1.81 Å, 2 Sm at 2.45 and 2.64 Å and 2 Ba at 3.35 and 3.45 Å. O54 has 1 Ti at 1.86 Å, 2 Sm at 2.55 and 2.66 Å and 2 Ba at 2.94 and 3.25 Å. O55 and O68 have 2 Ti at 1.85 to 2.04 Å (126 to 127° apart) and 2 Ba at 2.75 to 2.83 Å. O60 has 2 Ti at 1.94 and 2.39 Å and 3 Sm (1 at 2.40, 1 at 2.47 and 1 at 2.92 Å). O63 has 2 Ti at 1.95 and 2.33 Å and 3 Sm (1 at 2.36, 1 at 2.76 and 1 at 2.90 Å). O66 has 2 Ti at 1.91 and 2.58 Å, 2 Sm at 2.40 and 2.49 Å and 1 Ba at 2.88 Å. O69 has 1 Ti at 1.83 Å, 2 Sm at 2.43 and 2.80 Å and 2 Ba at 2.93 and 3.45 Å. O72 has 1 Ti at 1.80 Å, 2 Sm at 2.47 and 2.80 Å and 2 Ba at 3.07 and 3.29 Å. The shortest Sm–Ti distance is 3.15 Å, Ba–Ti 3.39 Å, Ti–Ti 3.48 Å, Sm–Sm 3.64 Å, Ba–Ba 3.86 Å and Ba–Sm 3.88 Å.", "This relaxation began from a learned potential's guess, far from the starting structure, from which the calculation couldn't be completed.", "Formation energy: −3.330 eV per atom, from bcc Ba (space group Im-3m), rhombohedral Sm (space group R-3m), hcp Ti (space group P6_3/mmc) and O₂ molecules.", "Magnetism: no moments survive from a start with parallel spins. Sm's 4f moment is left out, since its 4f electrons are held in the core.", "Band gap (BLYP): 2.30 eV, direct, at Γ. The valence bands are as high at the zone-boundary point k = (0, 0, 0.5), to within 0.01 eV. Here k is in the reciprocal axes of the conventional cell."]}, "run_times": {"this_calculation": ["The learned potential PET-OMat, first guess at the structure, which DFT may not use (171 atoms): 76 s on 4 vCPUs (AMD EPYC).", "Our DFT code, BLYP single point, 3 runs (171 atoms): from 9.3 min (24 k-points) to 17 min (6 k-points, spin-polarised) on 16 vCPUs, summing to 40 min.", "Our DFT code, BLYP relaxation (171 atoms, 6 k-points, 37 steps): 82 min on 16 vCPUs (AMD EPYC).", "Our DFT code, BLYP relaxation, unfinished (171 atoms, 8 k-points, spin-polarised): 5.0 h on 16 vCPUs (Intel Xeon).", "Our DFT code, BLYP single point with band energies, 2 runs (171 atoms, 6 k-points): 16 min (bands at 10 k-points) and 31 min (bands at 42 k-points) on 16 vCPUs.", "Together these used 125 vCPU-hours."]}}